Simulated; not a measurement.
{"formula": "NiZr3S6", "space_group": "R-3", "property": "altermagnetism and spin splitting", "method": {"name": "r²SCAN", "program": "dft", "known_error": "Its classing of a given order agreed with a second analysis for all 137 antiferromagnets in our tests, so it is as sure as the calculated order and structure."}, "notes": ["The remaining notes are on the crystal's structure and ground state.", "Without a U, r²SCAN can turn an insulating sulfide or selenide with moments into a metal, as r²SCAN did GaV₄S₈ in our tests, though most such metals had no gap in HSE06 either.", "r²SCAN can give a metal moments that are too large, or that the real one lacks, and can choose the wrong order."], "structure": {"cell": {"a": 6.254, "c": 17.455}, "sites": [["Ni", "3a", 0, 0, 0], ["Zr", "3b", 0, 0, 0.5], ["Zr", "6c", 0, 0, 0.1742], ["S", "18f", 0.0057, 0.3244, 0.0801]], "relaxed_in": "r²SCAN", "starting_structure": "a calculated one from the Alexandria database"}, "values": {"is_altermagnet": false, "largest_spin_moment_within_a_sphere_μB": 0.85}, "ground_state": {"method": "r²SCAN", "program": "dft", "energy_above_hull_meV_per_atom": 61, "magnetic_order": "antiferromagnetic"}, "notes_on_the_results": {"notes": ["In the calculated order, spins are opposed in 2/3 of the Ni–Ni pairs at 6.25 Å and in 2/3 at 6.85 Å. The real crystal's pattern can be another.", "It isn't an altermagnet, since a translation takes one spin's atoms to the other's, which makes the two spins' bands the same at every k-point. None of the orders that were searched is one."]}}